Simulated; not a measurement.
{"formula": "ZrBi4", "space_group": "I-42m", "property": "Bader charges", "method": {"name": "r²SCAN+rVV10, with Bader's analysis of the density", "program": "our DFT code", "known_error": "In our tests on over 100 crystals, our DFT code's and VASP's mean charges of an element differed by 0.01 e in the median, and by about 0.3 e at most, in perchlorates, where our DFT code's match a calculation with all the electrons."}, "notes": ["A Bader charge is not an oxidation state: in a salt it's usually smaller, and in an alloy it also counts how the atoms share the space.", "Our own script averages the atoms' charges, and gives any maximum of the density on a bond between two like atoms of a non-metal or metalloid to those atoms.", "Electrons between the atoms, as in an electride, count as an atom's unless the density has a maximum there.", "The values leave out spin–orbit coupling."], "structure": {"cell": {"a": 6.516, "c": 7.089}, "sites": [["Zr", "2a", 0, 0, 0], ["Bi", "8i", 0.1912, 0.1912, 0.3555]], "relaxed_in": "r²SCAN+rVV10", "starting_structure": "a calculated one from the Alexandria database"}, "values": {"mean_charges_e": {"Zr": 1.37, "Bi": -0.34}, "mean_basin_volumes_Å3": {"Zr": 16.6, "Bi": 33.5}}, "ground_state": {"method": "r²SCAN+rVV10", "program": "our DFT code", "energy_above_hull_meV_per_atom": 116, "magnetic_order": "none"}, "run_times": {"this_property": ["Our DFT code, r²SCAN+rVV10 single point with Bader charges (5 atoms, 576 k-points): 30 s on 4 vCPUs (Intel Xeon)."]}}